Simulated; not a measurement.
{"formula": "SrZnCo(PO4)2", "space_group": "P-1", "property": "effective masses", "method": {"name": "r²SCAN+U without spin–orbit coupling or phonons, as the bare bands' conductivity masses, averaged over each edge's carriers at 300 K", "program": "The DFT code and BoltzTraP2 26.3.1"}, "notes": ["A carrier's mass is the harmonic mean over directions.", "The distance to the next band is the least at one k-point, among the states within 0.1 eV of the edge.", "The moments are held in their order, which a real crystal may have lost at 300 K. Another order, even of nearly the same energy, can halve or double a heavy mass.", "Values are capped at 50 mₑ. A heavier mass is only rough, and the interpolation's noise can make it far too light.", "These masses can depend strongly on the U, and with the same U two codes differed by a quarter in one of our tests. Real carriers in such a crystal may hop as small polarons, which are left out.", "The remaining notes are on the crystal's structure and ground state.", "In our tests on oxides, the gap in r²SCAN with a U missed measured ones by 0.5 eV on average, and was about as often too wide as too narrow.", "r²SCAN+U can choose the wrong magnetic order, or give one to a crystal that really has none."], "caution": "Some of these results are doubtful; see the notes after them.", "structure": {"cell": {"a": 5.443, "b": 6.843, "c": 9.306, "alpha": 110.42, "beta": 101.87, "gamma": 98.04}, "sites": [["Sr", "2i", 0.2428, 0.2981, 0.0498], ["Zn", "2i", 0.0114, 0.1137, 0.3586], ["Co", "2i", 0.3628, 0.6502, 0.4417], ["P", "2i", 0.1594, 0.4776, 0.6994], ["P", "2i", 0.3977, 0.922, 0.2323], ["O", "2i", 0.0067, 0.2449, 0.5837], ["O", "2i", 0.0468, 0.3852, 0.3106], ["O", "2i", 0.1992, 0.9469, 0.1014], ["O", "2i", 0.2608, 0.5034, 0.8701], ["O", "2i", 0.3275, 0.0278, 0.7865], ["O", "2i", 0.336, 0.6978, 0.2334], ["O", "2i", 0.3736, 0.0869, 0.3929], ["O", "2i", 0.3818, 0.5487, 0.6345]], "relaxed_in": "r²SCAN+U (U = 2.3 eV on Co)", "starting_structure": "a calculated one from the Materials Project"}, "values": {"electron_mass_mₑ": "over 50", "electron_masses_by_direction_mₑ": {"along [110]": "over 50", "at 25° from [101]": "over 50", "at 11° from [011]": "over 50"}, "electron_density_of_states_mass_mₑ": 22, "effective_density_of_conduction_states_at_300_K_per_cm3": 2.5e+21, "distance_to_the_next_conduction_band_of_its_spin_eV": 0.05, "hole_mass_mₑ": 47, "hole_masses_by_direction_mₑ": {"at 7° from b": 27, "at 14° from a": 44, "at 5° from the normal to the ab plane": "over 50"}, "hole_density_of_states_mass_mₑ": 13, "effective_density_of_valence_states_at_300_K_per_cm3": 1.1e+21, "distance_to_the_next_valence_band_of_its_spin_eV": 0.07}, "ground_state": {"method": "r²SCAN+U", "program": "dft", "energy_above_hull_meV_per_atom": 10, "magnetic_order": "antiferromagnetic"}, "notes_on_the_results": {"notes": ["Electrons: 110 mₑ along [110], 4600 at 25° from [101] and 12000 at 11° from [011], with a harmonic mean of 310. Their density-of-states mass, with all bands and valleys, is 21.5 mₑ. At the edge's own wavevector, the next band of its spin lies 0.08 eV higher. Among the states within 0.1 eV of the edge, that vertical distance falls to about 0.05 eV.", "Holes: 26.9 mₑ at 7° from b, 43.5 at 14° from a and 260 at 5° from the normal to the ab plane, with a harmonic mean of 47.0. Their density-of-states mass, with all bands and valleys, is 12.5 mₑ. At the edge's own wavevector, the next band of its spin lies 0.14 eV lower. Among the states within 0.1 eV of the edge, that vertical distance falls to about 0.07 eV.", "The magnetic cell is twice as large as the crystal's primitive cell. That folds the bands, so the next band can be the same one, brought from another wavevector."], "on_the_method": {"known_error": "We have no test on magnets or on bands as narrow as its electrons' and holes', whose masses depend strongly on the functional and the U, and whose real carriers often hop as small polarons."}}, "run_times": {"this_property": ["r²SCAN+U single point with band energies, 6 runs (52 atoms, 80 k-points, spin-polarised): from 96 s (bands at 51 k-points) to 4.7 min (bands at 160 k-points) on 16 vCPUs (AMD EPYC), summing to 20 min.", "BoltzTraP2, band interpolation and Boltzmann transport (52 atoms, 16 bands, 58 irreducible k-points): 4 s on 4 vCPUs (Intel Xeon).", "Together these used 5.3 vCPU-hours."]}}